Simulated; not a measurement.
{"material": "amorphous Sc₀.₇Si₀.₃O₁.₆₅ on GaN", "family": "amorphous insulators on GaN and silicon carbide", "design": {"channel": "GaN", "host": "Sc", "guest": "Si", "share": 0.3, "nitrogen": 0}, "what": "one cell of amorphous Sc₀.₇Si₀.₃O₁.₆₅", "formula": "Sc28O66Si12", "method": "Quenched from the melt with the learned potential PET-MAD, which also gave the vibrations, and relaxed with its cell in r²SCAN (our DFT code). The gap with vibrations is from one snapshot, so its difference from the gap at rest is noisy. A gap is at Γ. It passes over one filled level for every 20 anions, and up to as many empty ones that are spread over fewer than ten atoms. Our DFT code is version 0.2.0, and VASP is version 6.6.1, in our patched build r10. PET-MAD gives forces in two ways, as the gradient of its energy and by a quicker direct prediction, which needn't agree with it. This cell was quenched with the gradient, and the glasses in the method's own check against measurements with the direct forces. The optical permittivity is from r²SCAN in VASP.", "check_against_measurements": {"summary": "Barriers for holes were compared with 18 photoemission values from three groups, mostly of simple oxides on GaN. A change of insulator within one group's values was 0.63 eV off, against 1.03 eV for predicting no change, but among the metal oxides alone it was hardly better than predicting no change. Barriers for electrons failed the same check (1.6 eV off, no better than no change), and oxynitrides, the interface's own dipole and the other properties are unchecked.", "properties": {"barrier for holes": {"bar": "missed, with an error in a change of 0.63 eV, where 0.5 was allowed and predicting no change gives 1.03", "least_change_taken_as_resolved": "0.65 eV"}}, "failed": {"barrier for electrons": "an error in a change of 1.63 eV, against a bar of 0.50 and 1.60 for predicting no change"}}, "known_limit": "Against 12 measured cases on GaN and SiC, ten of this method's conduction edges were within about 0.8 eV, as often high as low. MgO's was about 3 eV too low, and that of an oxide of Al and Ti 1.5 eV too high. So a change in the barrier for electrons between insulators was no better than predicting none.", "caveats": ["By our own rule, a cell is partly crystallised if its cations' strongest Bragg peak is over half a perfect crystal's. Glassy ones have 0.15 to 0.4 of it, and some lie between.", "The hybrid's gaps of these glasses can miss those of real films by about 2 eV either way. Silica's is 9.9 eV against a measured 8.9 (Afanas'ev and Stesmans, 2000), and MgO's barriers on GaN are 2.3 eV for holes and 0.1 for electrons, against a measured 1.2 and 2.8 (Supardan and colleagues, 2019)."], "quench_ps": 13.8, "partly_crystallised": false, "density_g_cm3": 2.948, "optical_permittivity_zz": 3.109, "gap_ev": {"r2scan": 4.629, "hse06": 5.915, "dielectric_dependent_pbe0": 7.403, "dielectric_dependent_pbe0_with_vibrations": 7.048}, "cations": {"Sc": {"anions_around": 5.607, "median_bond_angstrom": 2.086}, "Si": {"anions_around": 4.0, "median_bond_angstrom": 1.632}}, "largest_force_left_ev_angstrom": 0.064, "structure_from_learned_potential": {"lattice_angstrom": [[11.417, 0.0, 0.0], [0.0, 11.417, 0.0], [0.0, 0.0, 11.417]], "sites_fractional": [["Si", 0.1541, 0.4248, 0.4215], ["Sc", 0.1041, 0.1964, 0.5218], ["Sc", 0.6498, 0.9514, 0.5468], ["Si", 0.5724, 0.215, 0.01], ["O", 0.449, 0.6815, 0.3832], ["Si", 0.2573, 0.3338, 0.7266], ["Si", 0.8854, 0.1218, 0.2188], ["Sc", 0.9941, 0.5567, 0.0365], ["O", 0.9257, 0.0412, 0.3302], ["O", 0.373, 0.0742, 0.2791], ["O", 0.9161, 0.4517, 0.6514], ["Si", 0.3034, 0.0372, 0.3955], ["O", 0.5189, 0.6981, 0.6494], ["Si", 0.6577, 0.6657, 0.654], ["O", 0.1552, 0.8638, 0.978], ["O", 0.3457, 0.9982, 0.8352], ["O", 0.9326, 0.9619, 0.9509], ["O", 0.2973, 0.8468, 0.6649], ["O", 0.1141, 0.5132, 0.5326], ["Sc", 0.8543, 0.5207, 0.7973], ["O", 0.9103, 0.5667, 0.4329], ["Sc", 0.8683, 0.1097, 0.6964], ["O", 0.7011, 0.8352, 0.0017], ["O", 0.9487, 0.4084, 0.9394], ["O", 0.8321, 0.2403, 0.2786], ["Si", 0.4203, 0.7795, 0.1011], ["Sc", 0.9332, 0.6779, 0.2718], ["Sc", 0.1508, 0.7721, 0.1346], ["O", 0.3108, 0.8973, 0.4175], ["Sc", 0.7879, 0.1777, 0.456], ["Sc", 0.605, 0.6774, 0.3224], ["O", 0.1258, 0.2989, 0.6823], ["O", 0.9253, 0.5166, 0.1986], ["O", 0.9006, 0.2044, 0.8356], ["O", 0.4918, 0.9475, 0.5975], ["O", 0.3196, 0.7344, 0.1898], ["Sc", 0.4197, 0.7992, 0.5239], ["O", 0.362, 0.1167, 0.5003], ["O", 0.3366, 0.2134, 0.7121], ["Sc", 0.3159, 0.1559, 0.9025], ["Sc", 0.167, 0.7108, 0.6348], ["O", 0.1, 0.8427, 0.7642], ["O", 0.6369, 0.3407, 0.0376], ["O", 0.6749, 0.5128, 0.3377], ["Sc", 0.2893, 0.5549, 0.9272], ["Sc", 0.9959, 0.8047, 0.9198], ["O", 0.6399, 0.8252, 0.4083], ["Sc", 0.7616, 0.9148, 0.3074], ["O", 0.4516, 0.5261, 0.853], ["O", 0.2917, 0.089, 0.0659], ["Sc", 0.2788, 0.8376, 0.849], ["O", 0.7326, 0.785, 0.621], ["O", 0.9832, 0.6631, 0.6285], ["O", 0.3354, 0.4214, 0.6467], ["O", 0.1644, 0.5928, 0.0385], ["Si", 0.6545, 0.4505, 0.4648], ["Sc", 0.0525, 0.2901, 0.8504], ["O", 0.6992, 0.6131, 0.7774], ["O", 0.7023, 0.5964, 0.0222], ["O", 0.6721, 0.5618, 0.5557], ["O", 0.9285, 0.9447, 0.6634], ["O", 0.0812, 0.8536, 0.5374], ["O", 0.1372, 0.1574, 0.9131], ["Sc", 0.6114, 0.4895, 0.9183], ["O", 0.4662, 0.239, 0.9228], ["Sc", 0.0943, 0.0395, 0.0417], ["Sc", 0.3952, 0.5802, 0.69], ["O", 0.2204, 0.5027, 0.3272], ["O", 0.253, 0.6443, 0.781], ["O", 0.7334, 0.3972, 0.8376], ["O", 0.5465, 0.7171, 0.139], ["O", 0.1635, 0.072, 0.3996], ["Sc", 0.0652, 0.922, 0.3527], ["O", 0.1115, 0.9394, 0.1893], ["Sc", 0.8972, 0.7954, 0.5564], ["Sc", 0.3431, 0.0211, 0.6608], ["O", 0.8966, 0.8231, 0.3847], ["Sc", 0.3975, 0.2895, 0.5337], ["O", 0.2993, 0.658, 0.5402], ["Sc", 0.771, 0.9916, 0.0001], ["O", 0.3774, 0.7402, 0.9708], ["O", 0.9475, 0.6409, 0.8844], ["O", 0.7534, 0.7396, 0.2098], ["Sc", 0.8733, 0.4118, 0.3283], ["O", 0.4422, 0.919, 0.1153], ["O", 0.9369, 0.1723, 0.5517], ["Si", 0.073, 0.9345, 0.6569], ["O", 0.2342, 0.3817, 0.8596], ["O", 0.9797, 0.7302, 0.0999], ["O", 0.1459, 0.0534, 0.6465], ["O", 0.5203, 0.1348, 0.1175], ["Si", 0.6852, 0.7215, 0.0818], ["O", 0.6932, 0.043, 0.4017], ["O", 0.2378, 0.3164, 0.4646], ["Sc", 0.276, 0.6624, 0.352], ["O", 0.1055, 0.735, 0.3092], ["O", 0.7209, 0.1, 0.6181], ["Sc", 0.8018, 0.2942, 0.9519], ["O", 0.9704, 0.1511, 0.1111], ["O", 0.7596, 0.3539, 0.4696], ["O", 0.6874, 0.1424, 0.9555], ["Si", 0.4048, 0.0544, 0.1436], ["O", 0.0334, 0.3521, 0.3953], ["O", 0.5318, 0.3839, 0.4892], ["Si", 0.9743, 0.5371, 0.5576], ["O", 0.7811, 0.0316, 0.1675]]}, "structure_after_r2scan": {"lattice_angstrom": [[11.478, -0.056, 0.129], [-0.056, 11.162, -0.073], [0.129, -0.073, 11.662]], "sites_fractional": [["Si", 0.1527, 0.4303, 0.4238], ["Sc", 0.1111, 0.1899, 0.5302], ["Sc", 0.651, 0.9511, 0.5437], ["Si", 0.5687, 0.2204, 0.01], ["O", 0.4471, 0.6812, 0.38], ["Si", 0.2565, 0.3298, 0.7299], ["Si", 0.8891, 0.1278, 0.2187], ["Sc", 0.9911, 0.5515, 0.0373], ["O", 0.925, 0.049, 0.3302], ["O", 0.3674, 0.071, 0.2781], ["O", 0.9159, 0.4365, 0.6485], ["Si", 0.3019, 0.0314, 0.3952], ["O", 0.5216, 0.6985, 0.6466], ["Si", 0.6594, 0.6686, 0.6546], ["O", 0.1569, 0.8609, 0.9772], ["O", 0.3462, 0.9954, 0.8326], ["O", 0.9396, 0.9625, 0.959], ["O", 0.2977, 0.8421, 0.6647], ["O", 0.1132, 0.5203, 0.5366], ["Sc", 0.8573, 0.5306, 0.7867], ["O", 0.9102, 0.5807, 0.4461], ["Sc", 0.8701, 0.1057, 0.6917], ["O", 0.7022, 0.8421, 0.0027], ["O", 0.9482, 0.4012, 0.9422], ["O", 0.834, 0.2474, 0.2784], ["Si", 0.4196, 0.7812, 0.0983], ["Sc", 0.9318, 0.6842, 0.265], ["Sc", 0.152, 0.7685, 0.1309], ["O", 0.3106, 0.8884, 0.4164], ["Sc", 0.7997, 0.1756, 0.4539], ["Sc", 0.6013, 0.6785, 0.3158], ["O", 0.1262, 0.2947, 0.6878], ["O", 0.9232, 0.518, 0.2021], ["O", 0.8962, 0.1949, 0.8367], ["O", 0.4912, 0.9498, 0.5922], ["O", 0.3195, 0.7368, 0.1886], ["Sc", 0.4224, 0.7955, 0.5234], ["O", 0.3555, 0.1146, 0.499], ["O", 0.3353, 0.2087, 0.713], ["Sc", 0.3161, 0.1546, 0.9028], ["Sc", 0.1671, 0.6985, 0.6374], ["O", 0.1, 0.8376, 0.7639], ["O", 0.632, 0.3514, 0.0285], ["O", 0.6785, 0.5193, 0.3488], ["Sc", 0.2907, 0.5528, 0.9271], ["Sc", 0.9993, 0.804, 0.9204], ["O", 0.6378, 0.8244, 0.4057], ["Sc", 0.7612, 0.9181, 0.3063], ["O", 0.453, 0.5276, 0.848], ["O", 0.2906, 0.0936, 0.0666], ["Sc", 0.2778, 0.8337, 0.8471], ["O", 0.7339, 0.7875, 0.613], ["O", 0.9726, 0.654, 0.6469], ["O", 0.3321, 0.419, 0.648], ["O", 0.1618, 0.5903, 0.0356], ["Si", 0.6558, 0.4511, 0.4705], ["Sc", 0.0491, 0.2816, 0.853], ["O", 0.7005, 0.6261, 0.7787], ["O", 0.7051, 0.6, 0.0202], ["O", 0.6795, 0.5536, 0.5693], ["O", 0.9279, 0.9353, 0.6614], ["O", 0.0808, 0.8373, 0.5387], ["O", 0.1383, 0.1516, 0.9121], ["Sc", 0.6137, 0.4999, 0.9102], ["O", 0.4676, 0.2355, 0.9204], ["Sc", 0.0965, 0.0393, 0.044], ["Sc", 0.3974, 0.5788, 0.691], ["O", 0.2201, 0.5096, 0.3316], ["O", 0.2542, 0.6404, 0.783], ["O", 0.7375, 0.4055, 0.832], ["O", 0.5449, 0.7197, 0.1349], ["O", 0.1629, 0.066, 0.4018], ["Sc", 0.0613, 0.9224, 0.3483], ["O", 0.1113, 0.9395, 0.1889], ["Sc", 0.8989, 0.7777, 0.5464], ["Sc", 0.3423, 0.0186, 0.661], ["O", 0.8947, 0.8272, 0.3814], ["Sc", 0.3933, 0.2917, 0.5306], ["O", 0.303, 0.6531, 0.5428], ["Sc", 0.778, 0.9984, 0.0028], ["O", 0.3757, 0.7381, 0.9722], ["O", 0.9479, 0.6367, 0.8901], ["O", 0.7502, 0.7449, 0.2057], ["Sc", 0.8728, 0.4177, 0.3332], ["O", 0.4421, 0.9242, 0.1098], ["O", 0.9446, 0.1682, 0.551], ["Si", 0.0705, 0.9237, 0.6553], ["O", 0.2361, 0.3782, 0.8611], ["O", 0.98, 0.7302, 0.0999], ["O", 0.1454, 0.0453, 0.6441], ["O", 0.5127, 0.1496, 0.1213], ["Si", 0.6847, 0.7267, 0.0807], ["O", 0.6947, 0.0464, 0.4022], ["O", 0.2337, 0.3196, 0.466], ["Sc", 0.275, 0.6751, 0.3532], ["O", 0.1024, 0.7366, 0.3029], ["O", 0.7274, 0.0985, 0.6134], ["Sc", 0.7966, 0.2994, 0.9444], ["O", 0.9786, 0.1552, 0.1158], ["O", 0.7586, 0.352, 0.4696], ["O", 0.6845, 0.1443, 0.9622], ["Si", 0.4008, 0.0603, 0.1434], ["O", 0.0292, 0.3638, 0.3982], ["O", 0.5297, 0.3877, 0.4914], ["Si", 0.9715, 0.5319, 0.5627], ["O", 0.7858, 0.0352, 0.1686]]}, "run_times": ["r²SCAN and HSE06 on the channel's crystal in our DFT code (4 atoms): 11 s on 16 vCPUs (Intel Xeon).", "melt and quench of the insulator on the channel with PET-MAD, 10 runs (291 atoms): 1,056 to 1,921 s each on 16 vCPUs (AMD EPYC, Intel Xeon).", "r²SCAN relaxation of the stack in our DFT code, 10 runs (381 atoms): 415 to 1,038 s each on 16 vCPUs (AMD EPYC, Intel Xeon).", "melt, quench and vibrations of the glass with PET-MAD, on its energy's gradient, 6 runs (106 atoms): 4,862 to 5,026 s each on 4 vCPUs (AMD EPYC).", "r²SCAN relaxation of the glass in our DFT code, 6 runs (106 atoms): 108 to 220 s each on 16 vCPUs (AMD EPYC, Intel Xeon).", "levels of the glass in our DFT code, once with HSE06 and twice with dielectric-dependent PBE0, 6 runs (106 atoms): 182 to 493 s each on 16 vCPUs (AMD EPYC, Intel Xeon)."]}